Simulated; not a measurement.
{"formula": "Ba2IrO4", "space_group": "I4_1/acd", "property": "magnetic ground state among collinear orders", "method": {"name": "r²SCAN", "program": "The DFT code, and the DFT code for spin–orbit coupling, in r²SCAN's locally collinear form", "known_error": "On oxides and halides that come out as metals without a U in our tests, it told rightly whether a magnet has a net moment or is an antiferromagnet in 25 of 44, and gave moments to 32 of 38 that have no magnetic order. Its competing phases and elements may have used one too. Put on one zero, their energies agreed within 0.13 meV per atom in nine of ten, but about one magnetic run in fifty ended in another state."}, "notes": ["The moments are spins alone, and a site's is that within a sphere whose radius is about 0.4 of its atom's shortest bond. That holds only a third to three quarters of a 4d or 5d ion's spin.", "A label such as O1 counts that element's sites, in the structure's order.", "The values with spin–orbit coupling rest on a further run, with no atom moved and the spins started along c. All the others leave it out.", "Without a U, r²SCAN can turn an insulating oxide or halide with moments into a metal.", "The magnetic orders were compared without spin–orbit coupling, which is strong on Ir, and can change which is lowest.", "r²SCAN can give a metal moments that are too large, or that the real one lacks, and can choose the wrong order."], "caution": "Some of these results are doubtful; see the notes after them.", "structure": {"origin_choice": 2, "cell": {"a": 5.668, "c": 26.893}, "sites": [["Ba", "16d", 0, 0.25, 0.052], ["Ir", "8a", 0, 0.25, 0.375], ["O", "16d", 0, 0.25, 0.2983], ["O", "16f", 0.226, 0.476, 0.125]], "relaxed_in": "r²SCAN", "starting_structure": "a guess, made by putting other elements into another crystal's structure, and relaxing or resizing it with learned potentials"}, "values": {"magnetic_order": "ferromagnetic", "kind_of_order_is_decided_in_this_method": false, "net_moment_μB_per_formula_unit": 0.95, "magnetisation_T": 0.1, "site_moments_μB": {"Ir": 0.45, "O1": 0.04, "O2": 0.12}, "spin_polarisation_at_fermi_level_percent": -56, "with_spin_orbit": {"sizes_of_spin_moments_μB": {"Ir": 0.3}, "net_spin_moment_μB_per_formula_unit": 0.65}, "without_it_on_the_same_k_points": {"sizes_of_spin_moments_μB": {"Ir": 0.46}, "net_spin_moment_μB_per_formula_unit": 0.97}, "list_of_orders": [{"order": "parallel spins", "energy_meV_per_magnetic_atom": 0}, {"order": "spins opposed in none of the Ir–Ir pairs at 4.01 Å and half at 7.30 Å", "energy_meV_per_magnetic_atom": 0.1}, {"order": "spins opposed in none of the Ir–Ir pairs at 4.01 Å and all at 7.30 Å", "energy_meV_per_magnetic_atom": 0.3}, {"order": "spins opposed in half of the Ir–Ir pairs at 4.01 Å and half at 7.30 Å (0.2 μB on Ir)", "energy_meV_per_magnetic_atom": 9.1}]}, "measured": ["Measured on Ba2IrO4 (I4/mmm): ordered moment 0.34 μB (for Ir, muon spin rotation)."], "ground_state": {"method": "r²SCAN", "program": "The DFT code, and the DFT code for spin–orbit coupling, in r²SCAN's locally collinear form", "energy_above_hull_meV_per_atom": 12}, "notes_on_the_results": {"notes": ["By their coarse meshes of k-points, the list's energies can be several meV off.", "The polarisation is averaged over about 0.1 eV, and is negative since it favours the minority spin.", "The magnetic order is undecided, since the lowest states are too close to rank with confidence. One of them has opposed spins and no net moment, and the values are for another. The pairs that O bridges at over 140° are Ir–O–Ir at 4.01 Å (169°).", "This is the lowest state found from nine collinear starts. The list's distances and energies, per Ir, are from rougher runs with fewer k-points, on the structure relaxed from parallel spins. With the two compared states relaxed and with the full k-points, the best other state lies within 0.1 meV per Ir of it. The list leaves out further states, from +10.3 up.", "The majority spin has a gap of 0.57 eV, with the Fermi level within 0.05 eV of its lower edge.", "The run with the coupling was started afresh, and also from larger moments. The starts ended within 0.1 meV per atom of each other, and the first is given.", "With spin–orbit coupling, Ir's spin density can point many ways within each atom, and r²SCAN has no unique form for that. The run with it takes the locally collinear form, which follows the spin's direction at each point. The gap and Ir's spin can depend strongly on that choice, and on the code. The projected form, which is the DFT code's default and takes only the spin along one axis, tends to give narrower gaps, and the multicollinear form wider ones. None is known to be the most accurate.", "The integral of the spin density's size, whatever its direction, is 0.69 μB per formula unit with the coupling and 1.02 without it."]}}